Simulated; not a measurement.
{"formula": "La10Sn3As3", "space_group": "P-62m", "property": "Mössbauer parameters", "of": {"nucleus": "119Sn"}, "method": {"name": "r²SCAN", "program": "dft", "known_error": "In our tests its isomer shifts missed 27 measured ones by 0.12 mm/s on average, and its splittings were typically a quarter off, and too large for tin(II)."}, "notes": ["The parameters are for atoms at rest. Velocities are for the γ ray of 23.87 keV. The splitting has the sign of eQVzz, for the excited level's tabulated quadrupole moment Q of −132 mb (Stone, IAEA, INDC(NDS)-0833, 2021).", "The hyperfine field rests on the calculated magnetic order, leaves out its orbital and dipolar parts, and isn't given as a value. At Sb in Pd₂MnSb it was 15% too large (Phys. Rev. C 13, OSTI 7362589).", "The isomer shift is against CaSnO₃ or SnO₂, from the density at the nucleus by a straight line that is fitted to the measured shifts of 27 sites. How well it ranks similar crystals hasn't been tested.", "Spin–orbit coupling is left out, which can move the gradients at and beside Sn. In our tests it moved some heavy elements' by next to nothing, and Bi's in Bi₂Se₃ by over half.", "The gradients are those of the magnetic state, whose order, uneven filling of the orbitals or slight distortion can give a site a gradient or an asymmetry that the structure's symmetry forbids."], "caution": "The crystal's structure or ground state is in some doubt; see the notes after the results.", "values": {"sites": {"Sn": {"isomer_shift_mm_per_s": 1.89, "quadrupole_splitting_mm_per_s": -0.51, "Vzz_1e21_V_per_m2": 6.21, "asymmetry": 0.06, "Vzz_axis": "along c", "contact_hyperfine_field_T": null}}}, "structure": {"cell": {"a": 9.319, "c": 6.742}, "sites": [["La", "3f", 0.2545, 0, 0], ["La", "3g", 0.7504, 0, 0.5], ["La", "4h", "1/3", "2/3", 0.272], ["Sn", "3f", 0.6116, 0, 0], ["As", "3g", 0.3763, 0, 0.5]], "relaxed_in": "r²SCAN", "starting_structure": "a guess, made by putting other elements into a known structure and scaling its cell"}, "ground_state": {"method": "r²SCAN", "program": "dft", "energy_above_hull_meV_per_atom": 78, "magnetic_order": "ferromagnetic", "kind_of_order_is_decided_in_this_method": false}, "notes_on_the_results": {"notes": ["At Sn the calculation gives a contact hyperfine field of −1.4 T, counted as positive along the crystal's net spin moment.", "By Löwdin's projections, Sn's valence shell holds 1.37 s and 3.16 p electrons, of which the p orbital along the axis of Vzz holds 1.05 electrons, and the two across it 1.06 each on average. These counts move charge from anions to cations, so they compare only between sites with like neighbours, and to about 0.03 electron. In our tests an imbalance of under 0.2 electron followed the gradient poorly. In a few test crystals an s electron was worth about +3.6 mm/s of shift, and a p electron −0.4.", "The remaining notes are on the crystal's structure and ground state.", "The magnetic order is undecided, since the lowest states are too close to rank with confidence. DFT often gives a metal weak moments that the real one lacks, so this one's may not be real."]}, "run_times": {"this_property": ["r²SCAN single point with electric field gradients, 2 runs (16 atoms, spin-polarised): 2.5 min (216 k-points) and 3.1 min (490 k-points) on 16 vCPUs (Intel Xeon).", "r²SCAN single point (16 atoms, 216 k-points, spin-polarised): 3.2 min on 16 vCPUs (Intel Xeon).", "Together these used 2.4 vCPU-hours."]}}